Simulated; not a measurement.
{"formula": "Na2MnUSe4", "space_group": "P2/m", "property": "magnetic ground state among collinear orders", "method": {"name": "r²SCAN", "program": "dft", "known_error": "On compounds of Ce, Yb and the actinides in our tests, it told rightly whether a magnet has a net moment or is an antiferromagnet in 29 of 41, and gave moments to 30 of 43 that have no magnetic order. Its competing phases and elements may have used any of our builds. Put on one zero, their energies agreed within 0.13 meV per atom in nine of ten, but about one magnetic run in fifty ended in another state."}, "notes": ["The moments are spins alone, and a site's is that within a sphere whose radius is about 0.4 of its atom's shortest bond.", "A partly filled 5f shell has several states in r²SCAN, and a calculation can end in one that is up to 0.1 eV per atom above the lowest, with another gap and another ranking of the magnetic orders.", "The moments on uranium are the spins alone, without the orbital moment, which opposes the spin and is usually as large or larger. The real moments on uranium, and their order, may be quite different, or they may vanish.", "r²SCAN puts the filled 5f levels of uranium too high and the empty ones too low, so the real gap may be much wider than r²SCAN's."], "caution": "Some of these results are doubtful; see the notes after them.", "values": {"magnetic_order": "ferromagnetic", "kind_of_order_is_decided_in_this_method": true, "net_moment_μB_per_formula_unit": 7.0, "magnetisation_T": 0.42, "site_moments_μB": {"Mn": 4.47, "U": 2.06}, "list_of_orders": [{"order": "spins opposed in half of the Mn–U pairs at 4.01 Å, half of the U–U pairs at 4.11 Å and none at 7.31 Å", "energy_meV_per_magnetic_atom": -7.1}, {"order": "spins opposed in half of the Mn–U pairs at 4.01 Å, half of the U–U pairs at 4.11 Å and all at 7.31 Å", "energy_meV_per_magnetic_atom": -7.0}, {"order": "spins opposed in half of the Mn–U pairs at 4.01 Å, all of the U–U pairs at 4.11 Å and none at 7.31 Å", "energy_meV_per_magnetic_atom": -6.0}, {"order": "parallel spins", "energy_meV_per_magnetic_atom": 0}, {"order": "spins opposed in all of the Mn–U pairs at 4.01 Å, none of the U–U pairs at 4.11 Å and all at 7.31 Å", "energy_meV_per_magnetic_atom": 10.0}, {"order": "Mn opposed to U (spins opposed in all of the Mn–U pairs at 4.01 Å, none of the U–U pairs at 4.11 Å and none at 7.31 Å)", "energy_meV_per_magnetic_atom": 10.8}]}, "structure": {"cell": {"a": 6.898, "b": 4.11, "c": 7.308, "beta": 108.69}, "sites": [["Na", "1a", 0, 0, 0], ["Na", "1e", 0.5, 0.5, 0], ["Mn", "1f", 0, 0.5, 0.5], ["U", "1g", 0.5, 0, 0.5], ["Se", "2m", 0.2338, 0, 0.7184], ["Se", "2n", 0.2493, 0.5, 0.2669]], "relaxed_in": "r²SCAN", "starting_structure": "a calculated one from the Alexandria database"}, "ground_state": {"method": "r²SCAN", "program": "dft", "energy_above_hull_meV_per_atom": 28}, "notes_on_the_results": {"notes": ["By their coarse meshes of k-points, the list's energies can be several meV off.", "This is the lowest state found from 13 collinear starts. The list's distances and energies, per Mn or U atom, are from rougher runs with fewer k-points, on the structure relaxed from parallel spins. With the two compared states relaxed and with the full k-points, the best other state lies 7.2 meV per Mn or U atom higher. The list leaves out further states, from −4.1 up. In the list, the states at +10.0 and +10.8 are metals.", "Its bands and formation energy have no values with spin–orbit coupling, since the further runs for that didn't find the crystal's gap again, even without the coupling.", "The sizes of their spin moments in μB with the coupling, and in brackets without it, are: Mn 4.48 (4.48), U 1.94 (2.07), net 6.90 (7.00) per formula unit."]}}